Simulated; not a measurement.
{"material": "amorphous Al₅₄Hf₂₅La₂₁ oxide", "nominal_atomic_percent": {"Al": 20.57, "Hf": 9.52, "La": 8.0, "O": 61.9}, "how_its_cells_were_made": "The learned potential PET-MAD-S 1.6 cooled 6 melts of about 98 atoms (starting temperature 4000 to 4400 K) at 89 to 96 K/ps, with its pressure corrected to DFT's, to 45% of their starting temperature, and then to 300 K in a few ps. VASP, in r²SCAN+rVV10 without spin, then relaxed each glass's atoms and volume at 0 K. Springs kept the hot anions from pairing. So fast a quench leaves more disorder than a real glass has, and the composition may really crystallise or unmix.", "cell": "Number 2 of 6. One cell's values scatter about the glass's.", "atoms_in_the_cell": {"Al": 20, "Hf": 10, "La": 8, "O": 62}, "structure": {"method": "A learned potential's quench, last relaxed in r²SCAN+rVV10 by our DFT code.", "cubic_cell_side_angstrom": 10.856, "positions_angstrom": {"Al": [[0.65, 4.8, 8.73], [6.25, 8.71, 4.71], [8.17, 10.61, 6.37], [0.92, 4.01, 3.43], [8.19, 5.37, 0.93], [10.77, 7.24, 0.14], [6.43, 5.43, 8.84], [4.58, 4.05, 2.17], [4.03, 0.67, 0.44], [8.34, 10.08, 3.16], [5.45, 9.85, 7.6], [5.12, 5.96, 0.27], [7.38, 5.92, 6.1], [5.88, 6.24, 3.38], [3.27, 6.46, 8.83], [3.52, 8.47, 0.39], [0.31, 9.68, 1.95], [0.67, 2.07, 8.23], [4.56, 7.06, 5.95], [2.38, 1.64, 2.59]], "Hf": [[10.28, 4.7, 5.88], [3.67, 4.19, 4.98], [5.93, 0.92, 2.91], [3.34, 9.89, 3.58], [3.05, 1.27, 6.56], [1.53, 7.33, 6.08], [2.17, 6.93, 3.09], [9.43, 10.35, 9.73], [2.93, 3.16, 10.07], [6.53, 9.23, 0.18]], "La": [[6.68, 2.55, 6.67], [0.13, 0.63, 4.74], [9.26, 7.12, 3.43], [6.7, 2.49, 10.59], [1.84, 9.77, 8.79], [7.87, 3.39, 3.42], [10.46, 2.09, 0.59], [9.53, 7.54, 8.07]], "O": [[5.84, 0.2, 0.8], [5.51, 5.59, 6.31], [6.24, 2.03, 4.47], [5.6, 8.52, 6.41], [10.24, 10.61, 0.84], [2.48, 2.16, 8.32], [7.37, 8.95, 2.26], [4.88, 6.09, 9.3], [9.41, 6.58, 1.08], [1.57, 10.69, 2.63], [4.23, 2.86, 6.31], [3.2, 10.1, 10.75], [0.23, 0.69, 9.27], [6.59, 0.21, 7.02], [5.35, 4.56, 3.88], [7.98, 0.88, 2.72], [7.4, 5.63, 2.51], [6.85, 5.5, 10.66], [5.31, 10.16, 4.03], [5.85, 2.79, 1.94], [9.24, 6.46, 5.89], [7.84, 9.62, 4.88], [0.69, 7.94, 1.68], [1.05, 0.97, 6.78], [5.71, 9.53, 9.26], [4.89, 7.6, 4.16], [7.12, 6.98, 4.62], [1.62, 5.22, 2.36], [4.46, 1.82, 10.04], [5.16, 7.79, 0.44], [0.58, 5.88, 7.17], [3.26, 7.29, 7.26], [9.02, 9.88, 7.73], [0.7, 2.33, 2.9], [10.03, 9.59, 3.35], [4.68, 5.91, 2.03], [7.54, 6.3, 7.86], [3.19, 8.46, 2.12], [8.97, 1.18, 5.71], [4.25, 4.28, 0.34], [8.65, 3.66, 1.02], [2.63, 7.57, 10.04], [0.64, 8.72, 7.06], [10.66, 3.52, 7.54], [3.8, 10.5, 7.33], [1.5, 3.93, 5.12], [3.1, 6.14, 4.97], [3.92, 0.69, 2.28], [10.71, 6.03, 9.71], [2.45, 4.93, 8.91], [0.76, 3.29, 9.81], [10.84, 8.68, 9.89], [3.27, 3.23, 3.15], [8.51, 1.19, 10.15], [0.58, 6.73, 4.38], [2.7, 0.84, 4.59], [2.37, 1.93, 0.76], [8.12, 4.25, 5.76], [6.51, 3.71, 8.63], [8.24, 8.81, 10.22], [2.26, 8.66, 4.64], [10.07, 4.41, 3.85]]}}, "density": {"method": "The volume that VASP's r²SCAN+rVV10 gave after the learned potential's quench.", "known_error": "It was 4% from the measured density (root mean square) in 45 oxide glasses and dense films.", "g_per_cm3": 5.75}, "thermal_conductivity": {"method": "Calculated by the harmonic theory of Allen and Feldman, in r²SCAN+rVV10 without spin, by our plane-wave PAW DFT code. That relaxed the cell's atoms again at its volume, to 0.003 eV/Å, and found its force constants by perturbation theory, at 500 eV and Γ. They were interpolated to 4×4×4 wavevectors, with the long-ranged forces of the Born charges. A mode's diffusivity sums its couplings to the others by the heat flux, and we gave that sum's delta function a Gaussian's standard deviation of 1.2 meV, which is four spacings of the lower half of the modes. The modes have Bose–Einstein statistics, and the structure is frozen at every temperature. Anharmonicity, the long free paths of sound waves, any electrons' heat and a film's interfaces are left out.", "known_error": "It usually reads low, and it failed its check on films. For about 55 bulk oxide glasses at room temperature, it gave a median 0.8 of the measured value, and 0.65 to 1.1 for eight in ten. About a quarter of those were measured as diffusivities, which we multiplied by our own heat capacities. For 19 oxide and nitride films the median was 0.8 too, but that range was 0.5 to 1.6, and it predicted the changes between one laboratory's films no better than assuming none. In–Zn and In–Ga–Zn oxides read 0.45 to 0.75, and no oxide of Hf or Zr could be checked. Other temperatures are nearly unchecked, and the cold values can be much lower still, as Si₃N₄'s was at 100 K.", "cautions": ["Some of these results are doubtful; see the notes after them."], "at_300_k_w_per_m_k": 0.836, "along_x_y_and_z_at_300_k_w_per_m_k": [0.811, 0.816, 0.883], "by_temperature_w_per_m_k": {"100 K": 0.37, "150 K": 0.538, "200 K": 0.669, "250 K": 0.765, "300 K": 0.836, "400 K": 0.928, "500 K": 0.98, "600 K": 1.01}, "notes_on_the_results": {"cautions": ["In this cell, some interpolated modes away from Γ are imaginary, and are left out."]}}, "dielectric_response": {"method": "Perturbation theory in r²SCAN+rVV10 by our DFT code, on a shifted 2×2×2 mesh, with the ions' part from the harmonic modes at Γ. One soft mode can dominate that part in a cell.", "known_error": "These weren't themselves checked against measurements. In 356 oxide cells both constants were a median 2% above those of a method in VASP, whose static constant erred by about 25% against measured oxides. That one was 1.6 to 1.8 times too high for five of nine films with much La or Zr, and only 0.4 to 0.6 of the four highest measured constants, those of Nb₂O₅, SrTa₂O₆, LaLuO₃ and a bismuth borate.", "electronic_dielectric_constant": 3.51, "static_dielectric_constant": 15.5, "mean_born_charges_e": {"Al": 2.84, "Hf": 4.59, "La": 4.06, "O": -2.18}}, "run_times": ["r²SCAN+rVV10 relaxation, perturbation theory with a field and Allen–Feldman sums in our DFT code (100 atoms): 564 s on 16 vCPUs (AMD EPYC)."]}